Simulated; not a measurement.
{"formula": "Ag2HgSiS4", "space_group": "I-42m", "property": "point defect", "of": {"defect": "Si vacancy"}, "method": {"name": "HSE06 supercell at one k-point, with the atoms held where r²SCAN left them after a search in PBEsol, and corrected for its size", "program": "VASP 6.6.1, with our DFT code for the band gap and the permittivities, and pydefect 0.10.1 for the correction"}, "notes": ["Charges from +4 to −4 were calculated, in a supercell of 48 atoms whose images lie 10.5 Å apart. There, at one mean-value k-point, away from Γ, VASP relaxed 59 defect structures with PBEsol, and then, with r²SCAN, the best at each charge that the defect held. A relaxation stops, often at its first step in the second functional, once it is predicted to gain under 4 meV more in the first or 8 meV in the second, and that gain is counted. One that runs out of steps may have up to 50 meV left. The size correction (after Kumagai and Oba) uses a static permittivity of 9.4 to 15.1 by axis.", "Only the nearest neighbours are listed, so longer bonds may be left out.", "The remaining notes are on the crystal's structure and ground state.", "r²SCAN puts Cu's and Ag's filled d levels too high, so such a compound's gap is typically 0.6 to 1.1 eV too narrow, and can close."], "caution": "Some of these results are doubtful; see the notes after them.", "structure": {"cell": {"a": 5.567, "c": 11.573}, "sites": [["Ag", "4d", 0, 0.5, 0.25], ["Hg", "2a", 0, 0, 0], ["Si", "2b", 0, 0, 0.5], ["S", "8i", 0.2155, 0.2155, 0.3873]], "relaxed_in": "r²SCAN", "starting_structure": "a calculated one, made by putting other elements into a structure from the Materials Project or the Crystallography Open Database and relaxing it with the learned potential PET-OMat"}, "values": {"host_band_gap_eV": 1.53, "stable_charges": [2, 0, -1, -2], "transition_levels": [{"charges": "+2/0", "above_valence_band_eV": 0.94, "below_conduction_band_eV": 0.59}, {"charges": "0/-1", "above_valence_band_eV": 1.17, "below_conduction_band_eV": 0.36}, {"charges": "-1/-2", "above_valence_band_eV": 1.18, "below_conduction_band_eV": 0.35}]}, "ground_state": {"method": "r²SCAN", "program": "our DFT code", "energy_above_hull_meV_per_atom": 10, "magnetic_order": "none"}, "notes_on_the_results": {"notes": ["VASP then ran HSE06 on eight of the defect's structures and on the perfect cell, with the atoms held. Those are the states that were stable in r²SCAN or might become so, and the hybrid hasn't tested any other charge. The valence-band top is the perfect cell's highest level, moved by r²SCAN's step from its k-point to the true top, and the gap of 1.5 eV is HSE06's by our DFT code. These values leave out spin–orbit coupling, which hardly changes the ground state's gap.", "As the Fermi level rises through the gap, the defect's charge goes from +2 to 0, then −1, then −2. (+2/0) lies 0.94 eV above the valence-band top and 0.59 eV below the conduction-band bottom. It takes more than one electron at once (negative U), and there the charge +1 lies 0.53 eV higher by a hydrogen-like estimate. (0/−1) lies 1.17 eV above the valence-band top and 0.36 eV below the conduction-band bottom. (−1/−2) lies 1.18 eV above the valence-band top and 0.35 eV below the conduction-band bottom.", "Counting from the valence-band top, the study from r²SCAN's energies, in the same gap, has (+2/0) at 0.73 eV; (0/−1) at 1.06 eV; (−1/−2) at 1.15 eV.", "At a charge of −2, one S atom nearby moves 2.0 Å, into the empty site, and then has 2 S at 2.07 to 2.10 Å. At a charge of −1, with one unpaired electron and 71% of the atoms' spin on two S, one S atom nearby moves 2.1 Å, into the empty site, and then has 2 S at 2.06 Å. At a charge of 0, one S atom nearby moves 2.4 Å, into the empty site, and then has 2 S at 2.00 to 2.09 Å, while one other S atom moves 1.8 Å, and 4 atoms have between them formed 3 S–S bonds of 2.00 to 2.11 Å. At a charge of +2, one S atom nearby moves 1.8 Å towards the site, and then has 2 S at 1.99 to 2.10 Å, while one other S atom moves 1.8 Å towards the site, and 4 atoms have between them formed 3 S–S bonds of 1.99 to 2.10 Å.", "At a charge of 0 at least one starting structure didn't settle, or rearranged the whole cell, and is left out. At a charge of −2 or above, the vacancy's holes can bond the anions around it in many ways. So further starting structures brought those anions together, or moved one towards the empty site. The most promising new structures, if any, were also relaxed in r²SCAN, and count where it finds them clearly lower. A still lower one isn't ruled out.", "The charge −1 is stable by only 0.01 eV, which is within this method's error, so it may not be stable at all.", "The remaining notes are on the crystal's structure and ground state.", "The crystal lies 10 meV per atom above another structure of this formula, one built by analogy with a form of Cu₂HgSiS₄, in space group Pmn2_1."], "on_the_method": {"known_error": "This sort of defect wasn't checked systematically, but donors' levels deeper than 0.1 eV were 0.3 eV from measured ones on average, and anion vacancies' 0.5 eV."}}, "run_times": {"this_property": ["Our DFT code, HSE06 single point with band energies (8 atoms, 75 k-points, bands at 3 k-points): 37 s on 16 vCPUs (AMD EPYC).", "Our DFT code, r²SCAN single point with band energies (8 atoms, 147 k-points, bands at 4 k-points): 7 s on 4 vCPUs (AMD EPYC).", "Our DFT code, r²SCAN DFPT Γ-point phonons, permittivity and Born charges with their ground state (8 atoms, 147 k-points, 8×8×8 k-mesh for the density and further k-points of its own for the field's response): 43 s on 16 vCPUs (AMD EPYC).", "Our DFT code, r²SCAN DFPT Γ-point phonons with their ground state (8 atoms, 600 k-points): 47 s on 16 vCPUs (AMD EPYC).", "pydefect, finite-size charge corrections, 83 runs: 2 to 4 s each on 4 vCPUs, summing to 3.6 min.", "Its runs, timed or not, include those on the perfect crystal, and the semilocal search for the defect's structures."]}}